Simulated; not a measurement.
{"formula": "TaMoSe2S2", "space_group": "P-6m2", "property": "orbital make-up of the electronic states", "method": {"name": "r²SCAN+rVV10, with Löwdin's projections of the states", "program": "our DFT code", "known_error": "In our tests on 61 crystals, our DFT code and VASP agreed within 0.05 eV on a centre and 1 point on a share nine times in ten, but another choice of orbitals often changes a share by 10 to 60% of itself, and typically moves a centre by 0.1 eV, or by 0.3 for an early metal's d and 0.7 for a metal's p."}, "notes": ["Our DFT code projects the states on free atoms' orbitals, made orthogonal by Löwdin's method, and our own script averages over energy, so counts and shares are approximate.", "A shell's centre is the mean energy of the middle 80% of its filled states, over all its element's atoms, and its marks are the means around their 10% and 90% points. Its count includes its share of the bonds, so a formally empty shell has one too.", "Energies are from the Fermi level, and states are counted down to −17 eV. A shell may have gaps between its marks, so its centre is a mean and needn't be a level. Weight in a distant band can pull a mark far out, and the centre too.", "Densities of states are of both spins, and are converged to about 5%, except beside narrow peaks and in dips. Those at the Fermi level are averaged over about 0.1 eV, so beside a steep edge they take in its tail.", "The rest of the states lies in shells that aren't named, such as most elements' outer s, or in no orbital, as between the atoms. Most metals' empty p shells aren't projected on, so their neighbours' counts and shares take in part of that weight.", "These states are calculated without spin–orbit coupling, which would split Se 4p and Ta 5d."], "caution": "The crystal's structure or ground state is in some doubt; see the notes after the results.", "values": {"filled_shells": {"Ta 5d": {"electrons_per_atom": 3.8, "centre_eV": null, "lower_mark_eV": null, "upper_mark_eV": -0.4}, "Mo 4d": {"electrons_per_atom": 5.2, "centre_eV": -2.64, "lower_mark_eV": null, "upper_mark_eV": -0.5}, "Se 4p": {"electrons_per_atom": 4.2, "centre_eV": -3.14, "lower_mark_eV": -5.3, "upper_mark_eV": -1.0}, "S 3p": {"electrons_per_atom": 4.4, "centre_eV": -3.37, "lower_mark_eV": -5.6, "upper_mark_eV": -1.5}}, "states_at_the_fermi_level_per_eV_per_atom": 0.38, "mean_states_per_eV_per_atom_in_ranges_from_the_fermi_level": {"−1.5 to 0 eV": 0.52, "−0.3 to 0 eV": 0.37, "0 to 0.3 eV": 0.29, "0 to 1.5 eV": 0.11}, "shares_at_the_fermi_level_percent": {"Ta 5d": 61, "S 3p": 17, "Mo 4d": 11, "Se 4p": 5, "the rest": 6}, "states_at_the_fermi_level_per_eV_per_atom_of_its_element": {"Ta 5d": 1.4, "Mo 4d": 0.24, "Se 4p": 0.054, "S 3p": 0.2}}, "structure": {"cell": {"a": 3.316, "c": 12.674}, "sites": [["Ta", "1a", 0, 0, 0], ["Mo", "1d", "1/3", "2/3", 0.5], ["Se", "2g", 0, 0, 0.3697], ["S", "2h", "1/3", "2/3", 0.123]], "relaxed_in": "r²SCAN+rVV10", "starting_structure": "a calculated one, made by putting other elements into a structure from the Materials Project or the Crystallography Open Database and relaxing it with the learned potential PET-OMat"}, "ground_state": {"method": "r²SCAN+rVV10", "program": "our DFT code", "energy_above_hull_meV_per_atom": 0, "magnetic_order": "ferromagnetic", "kind_of_order_is_decided_in_this_method": false}, "notes_on_the_results": {"notes": ["Part of Ta 5d lies far down, among the s bands, which pull its lower mark down to −9.9 eV, and can pull its centre too, which comes out at −3.55 eV, so neither is given as a value.", "Part of Mo 4d lies far down, among the s bands, which pull its lower mark down to −7.2 eV, so that isn't given as a value.", "Within 1.5 eV of the Fermi level the density of states, per eV and atom and averaged over about 0.1 eV, is highest (0.87) at the lower end of that range. Within 1.5 eV of the Fermi level it is lowest (0.021) at +1.30 eV.", "The remaining notes are on the crystal's structure and ground state.", "The magnetic order is undecided, since the lowest states are too close to rank with confidence. DFT often gives a metal weak moments that the real one lacks, so this one's may not be real.", "The moments vanish in a run with spin–orbit coupling, so the magnetic order that is given may exist only without it."]}, "run_times": {"this_property": ["Our DFT code, r²SCAN+rVV10 single point with density of states, 2 runs (6 atoms, 3,174-point k-mesh for the density of states, spin-polarised): 42 s (432 k-points) and 62 s (1,805 k-points) on 16 vCPUs (AMD EPYC)."]}}